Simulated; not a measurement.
{"formula": "Ba3Bi4O12", "space_group": "Im-3m", "property": "relaxed structure and formation energy", "method": {"name": "r²SCAN", "program": "dft", "known_error": "On oxides and halides in our tests, it missed measured formation enthalpies by 0.07 eV per atom and volumes by 1% on average. Its competing phases and elements may have used any of our builds. Put on one zero, their energies agreed within 0.13 meV per atom in nine of ten, but about one magnetic run in fifty ended in another state."}, "notes": ["A learned potential took the relaxation's first steps, and DFT finished it. No distortion of lower symmetry was looked for, except any that an order of spins or orbitals brings, so the crystal may be unstable against one.", "The values with spin–orbit coupling rest on a further run, with no atom moved. All the others leave it out. In our tests on four compounds of Pb, formation energies lay 0.12 eV per atom below measured enthalpies on average without the coupling, and 0.03 below with it.", "The hull is built from a list of measured and predicted phases of these elements, in the same method. Most of those were relaxed by a learned potential and then loosely by DFT, which in a few left the potential's cell as it was.", "Without spin–orbit coupling, which lowers free atoms of Tl, Pb, Bi and Po, the cohesive energy is too high.", "The states at the Fermi level are averaged over about 0.1 eV.", "The formation energy is relative to bcc Ba, rhombohedral Bi and O₂ molecules."], "caution": "Some of these results are doubtful; see the notes after them.", "values": {"formation_energy_eV_per_atom": -1.74, "energy_above_hull_meV_per_atom": 21, "cohesive_energy_eV_per_atom": 4.34, "band_gap_eV": 0.0, "states_at_fermi_level_per_eV_per_atom": 0.08, "unenhanced_sommerfeld_coefficient_mJ_per_K2_per_mol_of_atoms": 0.19, "density_g_per_cm3": 7.63, "volume_Å3_per_atom": 16.49, "magnetic_order": "none", "formation_energy_with_spin_orbit_eV_per_atom": -1.637, "band_gap_with_spin_orbit_eV": 0.0, "states_at_fermi_level_with_spin_orbit_per_eV_per_atom": 0.08, "dimensions_of_bonding": 3, "is_polar": false, "nearest_neighbours_Å": {"Bi–O": 2.14, "Ba–O": 2.89}, "neighbours": {"Ba": "12 O (4 at 2.89 and 8 at 3.03 Å) [BaO₁₂ cuboctahedron]", "Bi": "6 O at 2.14 Å [BiO₆ octahedron, angles 85 to 95°]", "O": "2 Bi at 2.14 Å (173° apart) and 3 Ba (1 at 2.89 and 2 at 3.03 Å)"}, "shortest_distances_of_other_pairs_Å": {"Ba–Bi": 3.71}, "lowest_mixture_of_other_formulas": [{"formula": "Ba2Bi2O7", "space_group": "Imma", "share_of_atoms": 0.724, "formation_energy_eV_per_atom": -1.831, "structure_is_by_analogy": true}, {"formula": "Bi4O7", "space_group": "P-1", "share_of_atoms": 0.145, "formation_energy_eV_per_atom": -1.197, "structure_is_from": "the Materials Project"}, {"formula": "BaBiO3", "space_group": "C2/m", "share_of_atoms": 0.132, "formation_energy_eV_per_atom": -1.995, "structure_is_from": "the Materials Project"}], "energy_above_that_mixture_meV_per_atom": 21}, "structure": {"cell": {"a": 8.556}, "sites": [["Ba", "6b", 0, 0.5, 0.5], ["Bi", "8c", 0.25, 0.25, 0.25], ["O", "24h", 0, 0.2612, 0.2612]], "relaxed_in": "r²SCAN", "before_relaxation": {"source": "a calculated one from the Alexandria database", "space_group": "Im-3", "cell": {"a": 8.693}, "sites": [["Ba", "6b", 0, 0.5, 0.5], ["Bi", "8c", 0.25, 0.25, 0.25], ["O", "24g", 0, 0.2511, 0.2741]]}}, "notes_on_the_results": {"notes": ["The crystal's relaxation began in space group Im-3 with 19 atoms in the primitive cell, and ended within 0.03 Å of the higher symmetry of space group Im-3m.", "Through its 12 O, Ba shares faces with 4 Ba and 8 Bi, and corners with 8 Ba. Through its 6 O, Bi shares faces with 6 Ba, and corners with 6 Bi (Bi–O–Bi 173°).", "No other structure of this formula was found to lie lower.", "No moments survive from a start with parallel spins.", "Its electrons could fill whole bands, but these overlap the next by at least 1.08 eV.", "By the formula's charges, its Bi has a partly filled s shell, so in the real crystal those ions may split into two valences and open a gap. In our tests BaBiO₃, SrBiO₃ and BiO₂ were metals with one Bi site, but had gaps in lower forms with two."]}, "run_times": {"relaxation_and_ground_state": ["The learned potential PET-MAD, first guess at the structure, which DFT may not use (19 atoms): 17 s on 4 vCPUs (AMD EPYC).", "r²SCAN single point, 3 runs (19 atoms): from 7 s (4×4×4 k-mesh, light settings) to 12 s (4×4×4 k-mesh, spin-polarised, light settings) on 4 vCPUs (AMD EPYC), summing to 31 s.", "r²SCAN relaxation, 2 runs (19 atoms): 9 s (5×5×5 k-mesh, 7 steps) and 10 s (256 k-points, 2 steps) on 16 vCPUs (AMD EPYC).", "r²SCAN single point with band energies (19 atoms, 6×6×6 k-mesh, bands at 59 k-points): 12 s on 16 vCPUs (AMD EPYC).", "r²SCAN single point with density of states (19 atoms, 4×4×4 k-mesh, 8×8×8 k-mesh for the density of states): 8 s on 16 vCPUs (AMD EPYC).", "r²SCAN+SOC single point with density of states (19 atoms, 4×4×4 k-mesh, 8×8×8 k-mesh for the density of states): 20 s on 16 vCPUs (AMD EPYC).", "Together these used 19 vCPU-minutes."]}}